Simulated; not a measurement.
{"formula": "NaSc(SeO3)2", "space_group": "Pnma", "property": "the gap and the moments in a hybrid functional", "method": {"name": "a hybrid functional, starting from the crystal as relaxed in r²SCAN", "program": "dft", "settings": {"hybrid": "r2SCANh"}, "run_in": "r²SCANh", "as_run": ["The DFT code calculated the crystal as relaxed in r²SCAN, with no atom moved, in r²SCANh, which has 10% exact exchange at every range, with the rest of exchange and correlation from r²SCAN."], "in_general": "Bands and any moments are made self-consistent in the hybrid from the ground state's magnetic order, with atoms held and without spin–orbit coupling. The less a crystal screens, the more exact exchange it needs. In our tests against 125 nonmagnetic solids' measured gaps, HSE06 was mostly nearer where PBE0 gave under 5 eV, which averaged 0.5 too wide. PBE0 was nearer above. Beyond 6.5 eV both fell short. The DFT code gives the levels and the moments, and our own scripts find the band edges among them."}, "notes": ["The DFT code calculated the crystal as relaxed in r²SCAN, with no atom moved, in r²SCANh, which has 10% exact exchange at every range, with the rest of exchange and correlation from r²SCAN."], "structure": {"cell": {"a": 12.793, "b": 5.497, "c": 8.149}, "sites": [["Na", "4c", 0.1073, 0.25, 0.0129], ["Sc", "4c", 0.4008, 0.25, 0.2008], ["Se", "4c", 0.2081, 0.25, 0.4952], ["Se", "4c", 0.4293, 0.25, 0.7826], ["O", "4c", 0.336, 0.25, 0.4383], ["O", "4c", 0.476, 0.25, 0.9766], ["O", "8d", 0.0037, 0.5131, 0.1974], ["O", "8d", 0.2102, 0.0079, 0.625]], "relaxed_in": "r²SCAN", "starting_structure": "a measured one from the Crystallography Open Database"}, "values": {"band_gap_by_r²SCANh_in_eV": 5.15}, "notes_on_the_results": {"notes": ["Band gap (r²SCANh): 5.15 eV, indirect, from Γ to the zone-boundary point k = (0, 0, 0.5). The least direct gap is 5.23 eV, at Γ. r²SCAN's own gap is 4.32 eV, and its least direct gap is 4.37 eV. Here k is in the reciprocal axes of the conventional cell."]}, "run_times": {"this_calculation": ["r²SCANh single point with band energies (40 atoms, 18 k-points, bands at 6 k-points): 45 s on 32 vCPUs (AMD EPYC)."]}}